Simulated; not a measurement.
{"step": "the O vacancy + H₂ → 2 H on its cations", "site": "a vacancy of O", "place": "7.1 Å into the amorphous HfSiO₄ from interface 1, the upper (001) face of Si under HfSiO₄", "stack": "HfSiO₄ on Si(001)", "series": ["the reactions of one O vacancy (at O206, a vacancy of O) in a stack of HfSiO₄ on Si(001), by the reagent", "the step the O vacancy + H₂ → 2 H on its cations, at the O vacancy of amorphous HfSiO₄ in a stack of HfSiO₄ on Si(001), by its depth at interface 1, the upper (001) face of Si under HfSiO₄"], "model": "The clean cell has 234 atoms and is 10.9 × 10.9 Å in the plane. It repeats 17 Å of Si and 16 Å of amorphous HfSiO₄, with no vacuum. The cell is a periodic stack of 17 Å of Si(001), at its own r²SCAN lattice in the plane, and 16 Å of amorphous HfSiO₄, of about 5.5 g/cm³. The channel's two faces have 24 Si–O and 4 Si–H bonds, and 2 Si–Si between their own atoms. The film has just enough oxygen to close every shell. The learned potentials NEP89 and PET-MAD melted the film and cooled it over about 160 ps, with restraints that kept the faces' chosen bonds, the layers and a small dipole, and kept it from crystallising. It was chosen from several such quenches for a clean gap and a weak field in the channel, in r²SCAN. r²SCAN made and undid 24 defects in it, to let it settle, and relaxed its atoms and its period. A real interface has many local structures, and this is only one model.", "method": "Plane-wave PAW DFT in our DFT code, with waves that fade out about a cutoff of 510 eV and end at 561, the one k-point (¼, ¼, ¼) and 0.01 eV of Gaussian smearing. A model of springs sketched routes for this step, with its possible partners and the sides from which they meet. PET-MAD and another learned potential followed those, and proposed 4 routes. The meta-GGA r²SCAN took a single point at each one's top, and relaxed the ends of the lowest 3, with all atoms free in a fixed lattice. It ran a climbing-image nudged elastic band of five inner images on 1 of them. The screened hybrid HSE06 then relaxed that route's ends and band again. The values in the double range-separated hybrid HISS are single points on HSE06's structures. The values in r²SCAN+rVV10 and the GGA RPBE are single points on r²SCAN's structures. The periodic images of each stage's fitted dipole are removed by this study's own model of layered dielectrics. Every functional's start, top and end were solved with a search for lower electronic states. This is one step at one site of one model, and another mechanism can be lower. The energies have no vibrations, tunnelling or temperature.", "known_errors": "Against 10 measured activation energies of H₂'s reaction with dangling bonds and of the H's loss, with zero-point terms, HSE06 was 0.35 eV off on average (16% of their size). That missed our marks, but beat predicting no change between like cases. The others' mean misses were: HISS 0.36 eV (17%), r²SCAN 0.39 eV (18%). At the Si and Ge of a channel, its barriers counted from H₂ in the gas were on average 0.33 eV too low (21%), and its energies to free an H atom 0.48 eV too high (18%). Some of the measured barriers count from H₂ dissolved in the oxide, which could move that first error by 0.1 eV (6%) either way. Those are all in Si, SiGe, SiC or SiO₂, and no other material's, passivant's or step's energy was checked. In 162 cases drawn at random, a wider search from another seed found a top over 0.1 eV lower in r²SCAN for 11, by up to 1.05 eV (65% of its barrier). In 124 cases, VASP's r²SCAN barrier on the same structures differed by 0.01 eV on average (0.9%). A site alone was relaxed once from the clean stack's structure, with no search for lower forms. ", "notes": ["The two paths differ in whether Hf155–Si201 changes, so some of the functionals' spread may come from that."], "conventions": "The reaction energy is the end's less the start's. Each is this route's own local minimum, with the reactants or the products side by side, and their lowest form can lie well under it. Atoms keep their numbers in the clean stack, but for added ones and the site's own H, which follow those, and z runs across the layers. Each near atom is given in one periodic image, so a bond may cross the cell's edge. An IAO charge is an atom's charge in our DFT code's intrinsic atomic orbitals.", "bonds_in_HSE06": {"broken": ["Hf198–H235", "H235–H236"], "formed": ["Hf155–H235", "Hf198–H236", "Si201–H235"]}, "barrier_eV": {"HSE06": 0.68, "HISS": 0.7, "r²SCAN": 0.64, "r²SCAN+rVV10": 0.65, "RPBE": 0.79}, "reverse_barrier_eV": {"HSE06": 1.15, "HISS": 1.39, "r²SCAN": 1.14, "r²SCAN+rVV10": 1.12, "RPBE": 0.9}, "reaction_energy_eV": {"HSE06": -0.47, "HISS": -0.69, "r²SCAN": -0.49, "r²SCAN+rVV10": -0.48, "RPBE": -0.12}, "eV over the neutral site alone and H₂ in the gas": {"start": {"HSE06": -0.16, "HISS": -0.2, "r²SCAN": -0.23, "r²SCAN+rVV10": -0.34, "RPBE": 0.04}, "top": {"HSE06": 0.52, "HISS": 0.5, "r²SCAN": 0.41, "r²SCAN+rVV10": 0.31, "RPBE": 0.83}, "end": {"HSE06": -0.63, "HISS": -0.89, "r²SCAN": -0.73, "r²SCAN+rVV10": -0.82, "RPBE": -0.07}}, "agreement_of_the_functionals": {"spread_of_the_barrier": "0.15 eV, or 22% of HSE06's barrier", "all_give_the_reaction_energy_one_sign": true}, "paths": {"HSE06": {"distance_along_it_angstrom": [0.0, 0.31, 0.92, 1.82, 2.76, 3.45, 4.2], "uncorrected_energy_eV": [0.0, 0.0, 0.01, 0.17, 0.68, -0.16, -0.47], "lengths_angstrom": {"Hf155–H235": [4.27, 4.05, 3.6, 3.11, 2.66, 2.4, 2.29], "Hf198–H235": [2.45, 2.44, 2.43, 2.26, 2.11, 2.41, 2.83], "Hf198–H236": [2.48, 2.48, 2.48, 2.35, 1.99, 1.89, 1.88], "Si201–H235": [3.23, 3.18, 3.03, 2.51, 1.89, 1.57, 1.52], "H235–H236": [0.76, 0.76, 0.76, 0.77, 1.07, 1.88, 2.49]}}, "r²SCAN": {"distance_along_it_angstrom": [0.0, 0.29, 1.24, 2.03, 2.71, 3.46, 4.17], "uncorrected_energy_eV": [0.0, 0.0, 0.06, 0.29, 0.65, -0.22, -0.49], "lengths_angstrom": {"Hf155–Si201": [3.2, 3.2, 3.23, 3.31, 3.46, 3.6, 3.67], "Hf155–H235": [4.26, 4.06, 3.4, 2.97, 2.65, 2.36, 2.26], "Hf198–H235": [2.44, 2.43, 2.37, 2.19, 2.11, 2.42, 2.83], "Hf198–H236": [2.47, 2.46, 2.43, 2.27, 1.99, 1.89, 1.87], "Si201–H235": [3.24, 3.2, 2.82, 2.34, 1.9, 1.57, 1.52], "H235–H236": [0.76, 0.75, 0.76, 0.79, 1.07, 1.95, 2.51]}}}, "hydrogen's_vibrations_in_r²SCAN": {"moving_atoms_with_all_others_held": ["H235", "H236"], "harmonic_modes_per_cm": {"start": [143, 270, 308, 476, 804, 4215], "top": ["913i", 614, 975, 1223, 1344, 1552], "end": [425, 674, 841, 874, 1628, 2013], "H₂ in the gas": [4437]}, "zero_point_energy_to_add_eV": {"barrier": {"H": -0.031, "D": -0.022}, "top_over_H₂_in_the_gas": {"H": 0.08, "D": 0.06}, "reverse_barrier": {"H": -0.046, "D": -0.033}, "reaction_energy": {"H": 0.015, "D": 0.01}}}, "rates": {"about": "Estimates as (kT/h) exp(−barrier/kT), with any zero-point term above, and with no entropy or tunnelling. They are for atoms that already lie as at that end, so the supply of a reactant isn't in them. A barrier under 0.15 eV has none, nor has a path with no top between its ends, or an end that is held or that lies over a dip. The isotope ratio is from the harmonic partition functions of the modes above. An error of 0.1 eV is a factor of 18 at 125 °C, and of 6 at 400 °C.", "forward at 125 °C": {"log10_per_second": {"HSE06": 4.7, "HISS": 4.5, "r²SCAN": 5.2, "r²SCAN+rVV10": 5.1, "RPBE": 3.3}, "spread_in_decades": 1.9, "rate_over_that_with_D_for_every_moving_H": 2.6}, "forward at 400 °C": {"log10_per_second": {"HSE06": 8.3, "HISS": 8.1, "r²SCAN": 8.6, "r²SCAN+rVV10": 8.5, "RPBE": 7.5}, "spread_in_decades": 1.1, "rate_over_that_with_D_for_every_moving_H": 2.2}, "reverse at 125 °C": {"log10_per_second": {"HSE06": -1.1, "HISS": -4.1, "r²SCAN": -0.9, "r²SCAN+rVV10": -0.7, "RPBE": 2.1}, "spread_in_decades": 6.2, "rate_over_that_with_D_for_every_moving_H": 1.8}, "reverse at 400 °C": {"log10_per_second": {"HSE06": 4.9, "HISS": 3.1, "r²SCAN": 5.0, "r²SCAN+rVV10": 5.1, "RPBE": 6.8}, "spread_in_decades": 3.7, "rate_over_that_with_D_for_every_moving_H": 1.6}}, "electrons_in_HSE06": {"gap of Si, eV": 1.13, "start": {"iao_charges": {"H235": 0.04, "H236": 0.03, "Si201": 1.08, "Hf155": 1.48, "Hf198": 1.47}, "localised orbitals over the valence edge of Si": [{"eV": -0.98, "spin": "both", "filling": 1.0, "largest_shares": {"Si201": 0.36, "Hf155": 0.1, "O142": 0.09, "Hf198": 0.08}}]}, "top": {"iao_charges": {"H235": -0.02, "H236": -0.21, "Si201": 1.32, "Hf155": 1.53, "Hf198": 1.45}, "localised orbitals over the valence edge of Si": [{"eV": -0.85, "spin": "both", "filling": 1.0, "largest_shares": {"H236": 0.27, "H235": 0.18, "Si201": 0.16, "O142": 0.06}}]}, "end": {"iao_charges": {"H235": -0.26, "H236": -0.38, "Si201": 1.58, "Hf155": 1.57, "Hf198": 1.51}, "localised orbitals over the valence edge of Si": [{"eV": -1.49, "spin": "both", "filling": 1.0, "largest_shares": {"H236": 0.58}}]}}, "ends_in_HSE06": {"start": [{"atom": "H235", "bonds_angstrom": {"H236": 0.756, "Hf198": 2.448}, "bond_angles_degrees": [83.3]}, {"atom": "H236", "bonds_angstrom": {"H235": 0.756}}, {"atom": "Si201", "bonds_angstrom": {"O165": 1.653, "O212": 1.664, "O142": 1.701, "Hf155": 3.212}, "bond_angles_degrees": [94.2, 106.4, 106.5, 108.4, 110.5, 128.0]}, {"atom": "Hf155", "bonds_angstrom": {"O197": 1.918, "O184": 1.984, "O158": 1.986, "O168": 2.171, "O163": 2.319, "Si201": 3.212}}, {"atom": "Hf198", "bonds_angstrom": {"O143": 1.912, "O158": 2.027, "O142": 2.12, "O190": 2.184, "O186": 2.223, "H235": 2.448}}], "end": [{"atom": "H235", "bonds_angstrom": {"Si201": 1.523, "Hf155": 2.286}, "bond_angles_degrees": [150.2]}, {"atom": "H236", "bonds_angstrom": {"Hf198": 1.877}}, {"atom": "Si201", "bonds_angstrom": {"H235": 1.523, "O212": 1.617, "O165": 1.617, "O142": 1.628}, "bond_angles_degrees": [101.1, 105.4, 109.8, 110.0, 110.6, 118.7]}, {"atom": "Hf155", "bonds_angstrom": {"O197": 1.916, "O184": 1.939, "O158": 1.992, "O168": 2.16, "O163": 2.262, "H235": 2.286}}, {"atom": "Hf198", "bonds_angstrom": {"H236": 1.877, "O143": 2.013, "O158": 2.034, "O190": 2.119, "O186": 2.166, "O142": 2.296}}]}, "near_atoms_in_HSE06_angstrom": {"start": {"H236": [1.15, 0.43, -0.16], "H235": [0.51, 0.68, -0.48], "Hf198": [0.28, -1.64, -1.21], "O142": [-1.14, -0.45, -2.24], "O163": [-0.64, -0.83, 2.44], "Si201": [-2.41, -0.54, -1.12], "O158": [0.15, -2.77, 0.46], "O186": [2.31, -2.07, -0.4], "Hf155": [-1.66, -2.55, 1.27], "O190": [1.86, -1.13, -2.63], "O212": [-3.12, 0.96, -1.01], "O232": [-0.45, 2.67, -2.14], "Si129": [0.63, -1.24, 3.3], "O166": [1.51, 2.23, 2.46], "O164": [3.43, 1.11, 0.83], "O143": [-0.13, -3.07, -2.42], "Si231": [3.13, -1.79, -1.78], "O168": [-3.02, -1.31, 2.41], "Si139": [2.96, 2.36, 1.74], "O165": [-3.54, -1.55, -1.77], "O197": [-2.6, -3.81, 0.17], "Hf214": [-1.63, -0.34, -4.44], "Hf224": [-2.05, -0.93, 4.18], "O183": [-2.11, 1.58, -3.95], "O150": [-4.9, -0.81, 0.59], "O184": [-1.5, -3.69, 2.88], "Si138": [0.22, -3.12, -3.98], "Si146": [-4.59, -0.97, 2.14], "O154": [-2.94, -1.69, -4.13], "Si156": [-3.82, -2.61, -3.01], "Si211": [-1.99, -4.02, 4.38]}, "top, those over 0.1 Å from the start": {"H236": [0.0, 0.0, 0.0], "H235": [-0.98, -0.43, 0.0], "Hf198": [0.35, -1.58, -1.16], "Si201": [-2.42, -0.45, -1.24], "Hf155": [-1.61, -2.65, 1.34], "O184": [-1.48, -3.82, 2.9]}, "end, those over 0.1 Å from the start": {"H236": [0.24, 0.03, -0.15], "H235": [-2.05, -0.94, 0.02], "Hf198": [0.46, -1.55, -1.14], "O142": [-1.24, -0.45, -2.22], "O163": [-0.66, -0.93, 2.48], "Si201": [-2.58, -0.41, -1.3], "O186": [2.42, -2.09, -0.39], "Hf155": [-1.56, -2.7, 1.4], "O212": [-3.32, 1.01, -1.08], "O164": [3.54, 1.09, 0.82], "O143": [-0.23, -2.94, -2.42], "O168": [-2.99, -1.45, 2.42], "O165": [-3.64, -1.52, -1.82], "O184": [-1.46, -3.91, 2.91]}}, "run_times": ["r²SCAN relaxation in our DFT code (234 atoms): 97 s on 16 vCPUs (AMD EPYC).", "r²SCAN single point with a search for lower states in our DFT code, 5 runs (233 to 235 atoms): 191 to 872 s each on 16 vCPUs (AMD EPYC, Intel Xeon, Intel Xeon 6975P-C).", "sketches of the reaction's routes from a model of springs: 5 s on 2 vCPUs (AMD EPYC).", "searches for saddles and their ends with a learned potential, and not DFT (235 atoms): 35 s on one shared H100.", "r²SCAN single point in our DFT code, 4 runs (235 atoms): 42 to 125 s each on 16 vCPUs (AMD EPYC, Intel Xeon 6975P-C).", "r²SCAN relaxation of a reaction's end in our DFT code, 7 runs (233 to 235 atoms): 111 to 468 s each on 16 vCPUs (AMD EPYC, Intel Xeon 6975P-C, Intel Xeon Platinum 8124M).", "search of the reaction's routes with the learned potential PET-MAD (235 atoms): 907 s on 16 vCPUs (AMD EPYC).", "r²SCAN elastic band in our DFT code (235 atoms): 2,372 s on 16 vCPUs (Intel Xeon).", "HSE06 relaxation in our DFT code (234 atoms): 419 s on 16 vCPUs (AMD EPYC).", "HSE06 single point with a search for lower states in our DFT code (234 atoms): 46 s on one H200.", "HSE06 relaxation of a reaction's end in our DFT code, 2 runs (235 atoms): 554 to 664 s each on 16 vCPUs (AMD EPYC, Intel Xeon).", "HSE06 elastic band in our DFT code (235 atoms): 3,269 s on 32 vCPUs (Intel Xeon).", "HSE06 single point with a search for lower states in our DFT code, 4 runs (233 to 235 atoms): 47 to 48 s each on one H100.", "HSE06 relaxation of a reaction's end in our DFT code (233 atoms): 17 s on one H100.", "HISS single point with a search for lower states in our DFT code, 5 runs (233 to 235 atoms): 65 to 94 s each on one H100.", "RPBE single point with a search for lower states in our DFT code, 5 runs (233 to 235 atoms): 111 to 216 s each on 16 vCPUs (AMD EPYC, Intel Xeon).", "r²SCAN+rVV10 single point with a search for lower states in our DFT code, 5 runs (233 to 235 atoms): 193 to 700 s each on 16 vCPUs (AMD EPYC, Intel Xeon, Intel Xeon 6975P-C).", "r²SCAN displacements of hydrogen in our DFT code, 3 runs (235 atoms): 695 to 905 s each on 16 vCPUs (Intel Xeon)."]}